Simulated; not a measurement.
{"formula": "Zr2TiNi2Pd2As4", "space_group": "Pm", "property": "Seebeck coefficient against doping and temperature", "of": {"carriers": "holes"}, "method": {"name": "Boltzmann equation at a constant relaxation time, on HSE06's bands with spin–orbit coupling, as our own script fitted them to its levels and r²SCAN's", "program": "The DFT code and BoltzTraP2 26.3.1", "known_error": "In our tests on five undoped semimetals at 300 K, it had the wrong sign in two, and missed the measured coefficients by 8 to 79 μV/K, while it gave another, Fe₂VAl, a false gap of about 1 eV. In later tests with the DFT code on ScAs and WSi₂, whose bands overlap by over 1 eV, it had the right signs, and missed their small coefficients by up to 7 μV/K. Our only test on a doped crystal whose bands overlap by over 0.1 eV in r²SCAN was Cu₃SbSe₄, which is really a semiconductor, and there it missed measured coefficients by up to 370 μV/K."}, "notes": ["BoltzTraP2 interpolated the bands from 677 k-points that symmetry leaves distinct, and misses further points near the edges by about 3 meV.", "Each mass is that of one parabolic band with as many holes and the same conductivity or Seebeck coefficient. Those are of the holes alone, and count the undoped crystal's own among them.", "The values without an axis are for grains of all orientations side by side. In so low a symmetry the axes are the conductivity's principal ones, which are found anew at each doping and temperature.", "While one sign of carrier conducts, the coefficient depends on how the relaxation time changes with energy, and not on its length. The second set of values has scattering in proportion to the density of states, which in doped crystals missed measurements by more, nearly always falling short, and sometimes had the wrong sign. Among undoped semimetals it had the measured sign in CoSi, NbP, NbAs, TaAs and ScAs, but on r²SCAN's bands not in Fe₂VAl.", "Doping only moves the Fermi level in the static crystal's bands, which is crude at 10²¹ per cm³. Phonon drag and polarons are left out, and whether the crystal can be so doped or so heated isn't calculated."], "caution": "Some of these results are doubtful; see the notes after them.", "structure": {"cell": {"a": 6.453, "b": 3.838, "c": 7.374, "beta": 90.78}, "sites": [["Zr", "1a", 0, 0, 0], ["Zr", "1b", 0.0727, 0.5, 0.6113], ["Ti", "1a", 0.5103, 0, 0.1256], ["Ni", "1a", 0.9108, 0, 0.3603], ["Ni", "1b", 0.1547, 0.5, 0.25], ["Pd", "1a", 0.3926, 0, 0.7336], ["Pd", "1b", 0.6892, 0.5, 0.8699], ["As", "1a", 0.2945, 0, 0.4043], ["As", "1a", 0.7821, 0, 0.6618], ["As", "1b", 0.2945, 0.5, 0.9506], ["As", "1b", 0.7751, 0.5, 0.2141]], "relaxed_in": "r²SCAN", "starting_structure": "a calculated one from the Open Quantum Materials Database"}, "values": {"net_doping_per_cm3": [1e+18, 1e+19, 1e+20, 1e+21], "seebeck_coefficient_microvolt_per_K": {"300 K": [2, 3, 10, 29], "600 K": [3, 3, 13, 41], "900 K": [-2, -1, 6, 40]}, "seebeck_coefficient_with_scattering_by_density_of_states_microvolt_per_K": {"300 K": [4, 4, 4, 5], "600 K": [5, 5, 6, 12], "900 K": [12, 12, 12, 14]}, "seebeck_coefficient_by_axis_microvolt_per_K": {"best conducting": {"300 K": [8, 8, 14, 41], "600 K": [23, 24, 32, 59], "900 K": [33, 33, 40, 62]}, "second": {"300 K": [-5, -4, 4, 17], "600 K": [-22, -21, -12, 23], "900 K": [-40, -39, -32, 16]}, "third": {"300 K": [0, 1, 10, 6], "600 K": [-2, -1, 8, 8], "900 K": [-17, -16, -10, 1]}}, "conductivity_over_relaxation_time_1e18_per_ohm_m_s": {"300 K": [18, 18, 19, 33], "600 K": [21, 21, 22, 32], "900 K": [25, 25, 25, 32]}, "conductivity_over_relaxation_time_by_axis_1e18_per_ohm_m_s": {"best conducting": {"300 K": [26, 26, 27, 54], "600 K": [30, 30, 31, 54], "900 K": [36, 36, 37, 54]}, "second": {"300 K": [20, 19, 20, 30], "600 K": [23, 23, 22, 28], "900 K": [26, 26, 26, 27]}, "third": {"300 K": [9.4, 9.4, 9.5, 16], "600 K": [11, 11, 11, 14], "900 K": [13, 13, 13, 14]}}, "undoped_seebeck_coefficient_microvolt_per_K": {"300 K": 2, "600 K": 2, "900 K": -2}, "undoped_seebeck_coefficient_with_scattering_by_density_of_states_microvolt_per_K": {"300 K": 4, "600 K": 5, "900 K": 12}, "undoped_seebeck_coefficient_by_axis_microvolt_per_K": {"best conducting": {"300 K": 8, "600 K": 23, "900 K": 33}, "second": {"300 K": -5, "600 K": -22, "900 K": -40}, "third": {"300 K": 0, "600 K": -2, "900 K": -17}}, "undoped_conductivity_over_relaxation_time_1e18_per_ohm_m_s": {"300 K": 18, "600 K": 21, "900 K": 25}, "undoped_conductivity_over_relaxation_time_by_axis_1e18_per_ohm_m_s": {"best conducting": {"300 K": 26, "600 K": 30, "900 K": 36}, "second": {"300 K": 20, "600 K": 23, "900 K": 26}, "third": {"300 K": 9.4, "600 K": 11, "900 K": 13}}, "undoped_carriers_of_each_sign_per_cm3": {"300 K": 1.9e+20, "600 K": 2.6e+20, "900 K": 3.8e+20}, "fermi_level_below_the_valence_band_top_eV": {"300 K": [0.15, 0.15, 0.17, 0.33], "600 K": [0.15, 0.16, 0.17, 0.32], "900 K": [0.16, 0.16, 0.18, 0.31]}, "conductivity_mass_in_electron_masses": {"300 K": [0.61, 0.61, 0.64, 0.87], "600 K": [0.7, 0.7, 0.72, 0.96], "900 K": [0.84, 0.84, 0.86, 1.1]}, "seebeck_mass_in_electron_masses": {"300 K": [0.84, 0.85, 0.91, 1.1], "600 K": [0.97, 0.97, 1.0, 0.99], "900 K": [0.98, 0.98, 0.99, 0.91]}, "highest_power_factor_over_relaxation_time_1e10_W_per_m_K2_s": {"300 K": 3.0, "600 K": 5.5, "900 K": 5.0}, "doping_at_that_power_factor_per_cm3": {"300 K": 8e+20, "600 K": 9e+20, "900 K": 1e+21}, "seebeck_coefficient_at_that_power_factor_microvolt_per_K": {"300 K": 32, "600 K": 42, "900 K": 40}, "overlap_of_these_bands_eV": 0.32}, "ground_state": {"method": "r²SCAN", "program": "dft", "energy_above_hull_meV_per_atom": 14, "magnetic_order": "none"}, "notes_on_the_results": {"notes": ["The bands are r²SCAN's, corrected by a fit to HSE06's own levels at 54 k-points. Near the edges the fit misses a point that is left out of it by about 16 meV, on average.", "The bands have an overlap of 0.32 eV, against an overlap of 0.20 eV in r²SCAN with spin–orbit coupling. A narrow gap or an overlap can change much with the method, and these results with it. HSE06 was made self-consistent on a thin k-mesh, which can widen a narrow gap by about 0.05 eV.", "Within 0.3 eV of their top, the valence bands have maxima at a point near k = (0.42, 0, 0.06) (2 valleys, in one spin–orbit branch) and at a point near k = (0.43, 0, 0.04) (2 valleys, in one spin–orbit branch, 0.02 eV lower). Here k is in the reciprocal axes of the conventional cell. Valleys with a barrier of under 15 meV between them count as one. Where the coupling parts the spins, a valley that is named for a point may lie beside it.", "If the real crystal has a gap, even HSE06 may leave it too narrow or closed, since the structure was relaxed without one, which can move the bonds that set it.", "The undoped crystal's own electrons and holes change the coefficient by 10 μV/K or more up to 10²⁰ per cm³ at 300 K, up to 10²¹ at 600 K and up to 10²¹ at 900 K, and the second set's often at heavier doping and lower temperature too. Those values, of which some even have their sign reversed, hang on the overlap, and on giving electrons and holes the same relaxation time.", "The undoped values hang on the overlap, and the coefficient above all on the assumption that electrons and holes have the same relaxation time. At 900 K the two sets disagree even in its sign, so the bands alone don't settle it.", "The highest power factor is sought among the dopings of 10¹⁷ to 10²¹ per cm³ that give the coefficient the carriers' own sign, and leave the Fermi level within 0.5 eV of the overlap. At 900 K it is still rising at one of those limits. At 300, 600 and 900 K its coefficient is under 100 μV/K in size, so the carriers' own conduction of heat would leave a poor thermoelectric."]}, "run_times": {"this_property": ["r²SCAN+SOC single point with band energies, 14 runs (11 atoms, 288 k-points): from 41 s (bands at 37 k-points) to 97 s (bands at 73 k-points) on 16 vCPUs, summing to 17 min.", "Gaussian-process model of a hybrid's correction to the bands, 4 runs: 3 to 5 s each on 4 vCPUs (AMD EPYC), summing to 17 s.", "HSE06+SOC single point with band energies, 4 runs (11 atoms, 30 k-points, light settings): from 3.0 min (bands at 9 k-points) to 4.6 min (bands at 12 k-points) on 16 vCPUs (AMD EPYC), summing to 14 min.", "BoltzTraP2, band interpolation and Boltzmann transport (11 atoms, 18 bands, 677 irreducible k-points): 44 s on 4 vCPUs (AMD EPYC).", "BoltzTraP2, band interpolation and search for valleys (11 atoms, 18 bands, 677 irreducible k-points): 31 s on 4 vCPUs (AMD EPYC).", "Together these used 8.4 vCPU-hours."]}}